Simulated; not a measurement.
{"material": "amorphous Sc₀.₇Zr₀.₃O₁N₀.₄₃ on Ge", "family": "amorphous insulators on silicon, germanium and other cubic channels", "design": {"channel": "Ge", "host": "Sc", "guest": "Zr", "share": 0.3, "nitrogen": 0.3}, "what": "one periodic stack of amorphous Sc₀.₇Zr₀.₃O₁N₀.₄₃ and Ge(001), with two interfaces", "formula": "Sc37Zr16Ge88N27O63", "method": "A stack is periodic, with two abrupt interfaces on Ge(001), and has no native oxide, interlayer, hydrogen or fixed charge. The insulator has just enough extra anions to take the electrons of the faces' cut bonds. The insulator was melted and quenched between the faces by the learned potential PET-MAD, with every mass set to 25 u, under restraints that keep the channel whole, its back bonds free of anions, the anions apart and the film unpolarised. Then r²SCAN relaxed it for up to about eight steps at one k-point, with the channel's inner planes held, and lined up the two sides by the potentials at their atoms. The insulator's edges are medians over 6 cells of the glass alone, which PET-MAD quenched and r²SCAN relaxed. They are from PBE0 with 1/ε∞ of exact exchange, in one snapshot of PET-MAD's zero-point and 300 K vibrations. The channel's edges are HSE06's at r²SCAN's lattice, with the valence edge raised as spin–orbit coupling raises r²SCAN's. The code is our DFT code, but for the channel's lattice and spin–orbit shift and the glass's ε∞, which are VASP's.", "check_against_measurements": {"summary": "This method failed its check, against internal photoemission from one group on 12 channels and photoemission from seven groups on silicon. Between channels, a change in the insulator's conduction edge over the channel's valence edge was 0.68 eV off (root mean square), where 0.5 was allowed and predicting no change gives 0.70. A change of insulator was 0.69 eV off for electrons, against 0.64, and 0.87 for holes, against 0.92. Without silica, both were about twice as far off as predicting no change. Against internal photoemission, the conduction edges of insulators other than silica lay 0.5 eV too low on silicon, on average, and 0.5 eV too high on germanium. Barriers for holes were 0.7 eV too high on average, and Al₂O₃'s and HfO₂'s on silicon 0.9 to 2.3 eV too high. Nine of the alloy channels weren't compared, SiGe among them. The channel's gap, which the barrier for electrons subtracts, is unchecked, as are the density, the permittivity and the bonds.", "properties": {}}, "caveats": ["The potential feels no long-range field, and it sets where the ions near the interface end up, and so the interface's dipole. Melting eight pairs again in r²SCAN moved their mean barriers by up to 0.7 eV, and the standard errors leave that out.", "A stack has a gap if r²SCAN gives it over 0.3 eV at its one k-point. The others are averaged in, and the mean is unsound if they are the majority.", "By our own rule, a cell is partly crystallised if its cations' strongest Bragg peak is over half a perfect crystal's. Glassy ones have 0.15 to 0.4 of it, and some lie between.", "The hybrid's gaps of these glasses can miss those of real films by about 2 eV either way. Silica's is 9.9 eV against a measured 8.9 (Afanas'ev and Stesmans, 2000)."], "this_stack": {"electron_barrier_ev": 2.137, "hole_barrier_ev": 1.134, "r2scan_gap_at_one_k_point_ev": 0.099}, "mean_of_all_stacks": {"electron_barrier_ev": 1.889, "hole_barrier_ev": 1.379, "percent_with_a_gap": 50.0}, "partly_crystallised": false, "strongest_bragg_peak_of_the_cations": 0.445, "mean_atom_of_the_channel_faces": {"bonds_to_insulator_anions": 1.688, "bonds_to_insulator_cations": 0.188, "bonds_along_the_face": 0.25, "share_with_under_four_bonds": 0.062}, "largest_force_left_ev_angstrom": 0.079, "quench_ps": 13.8, "structure_from_learned_potential": {"lattice_angstrom": [[11.361, 0.0, 0.0], [0.0, 11.361, 0.0], [0.0, 0.0, 31.46]], "sites_fractional": [["Ge", 0.9948, 0.9959, 0.4505], ["Ge", 0.2894, 0.2774, 0.445], ["Ge", 0.9713, 0.4577, 0.454], ["Ge", 0.2782, 0.7626, 0.453], ["Ge", 0.4977, 0.9805, 0.4645], ["Ge", 0.7575, 0.2482, 0.4638], ["Ge", 0.454, 0.435, 0.4455], ["Ge", 0.7754, 0.7722, 0.4562], ["Ge", 0.1246, 0.3703, 0.4062], ["Ge", 0.3887, 0.1151, 0.4088], ["Ge", 0.1331, 0.8741, 0.408], ["Ge", 0.3823, 0.6166, 0.4084], ["Ge", 0.6334, 0.3613, 0.4091], ["Ge", 0.8685, 0.1303, 0.4083], ["Ge", 0.63, 0.8786, 0.4104], ["Ge", 0.8775, 0.6201, 0.4102], ["Ge", 0.9988, 0.2464, 0.3617], ["Ge", 0.2532, 0.0008, 0.3626], ["Ge", 0.003, 0.7474, 0.3637], ["Ge", 0.2475, 0.5026, 0.362], ["Ge", 0.5052, 0.2458, 0.3617], ["Ge", 0.7498, 0.002, 0.3625], ["Ge", 0.5044, 0.7497, 0.3639], ["Ge", 0.7476, 0.5003, 0.3635], ["Ge", 0.125, 0.125, 0.316], ["Ge", 0.375, 0.375, 0.316], ["Ge", 0.125, 0.625, 0.316], ["Ge", 0.375, 0.875, 0.316], ["Ge", 0.625, 0.125, 0.316], ["Ge", 0.875, 0.375, 0.316], ["Ge", 0.625, 0.625, 0.316], ["Ge", 0.875, 0.875, 0.316], ["Ge", 0.0, 0.0, 0.2708], ["Ge", 0.25, 0.25, 0.2708], ["Ge", 0.0, 0.5, 0.2708], ["Ge", 0.25, 0.75, 0.2708], ["Ge", 0.5, 0.0, 0.2708], ["Ge", 0.75, 0.25, 0.2708], ["Ge", 0.5, 0.5, 0.2708], ["Ge", 0.75, 0.75, 0.2708], ["Ge", 0.125, 0.375, 0.2257], ["Ge", 0.375, 0.125, 0.2257], ["Ge", 0.125, 0.875, 0.2257], ["Ge", 0.375, 0.625, 0.2257], ["Ge", 0.625, 0.375, 0.2257], ["Ge", 0.875, 0.125, 0.2257], ["Ge", 0.625, 0.875, 0.2257], ["Ge", 0.875, 0.625, 0.2257], ["Ge", 0.0, 0.25, 0.1806], ["Ge", 0.25, 0.0, 0.1806], ["Ge", 0.0, 0.75, 0.1806], ["Ge", 0.25, 0.5, 0.1806], ["Ge", 0.5, 0.25, 0.1806], ["Ge", 0.75, 0.0, 0.1806], ["Ge", 0.5, 0.75, 0.1806], ["Ge", 0.75, 0.5, 0.1806], ["Ge", 0.125, 0.125, 0.1354], ["Ge", 0.375, 0.375, 0.1354], ["Ge", 0.125, 0.625, 0.1354], ["Ge", 0.375, 0.875, 0.1354], ["Ge", 0.625, 0.125, 0.1354], ["Ge", 0.875, 0.375, 0.1354], ["Ge", 0.625, 0.625, 0.1354], ["Ge", 0.875, 0.875, 0.1354], ["Ge", 0.9952, 0.0052, 0.087], ["Ge", 0.2553, 0.2478, 0.0876], ["Ge", 0.9975, 0.5059, 0.0922], ["Ge", 0.2449, 0.7565, 0.09], ["Ge", 0.502, 0.9998, 0.0887], ["Ge", 0.7431, 0.2569, 0.0875], ["Ge", 0.4976, 0.5004, 0.0864], ["Ge", 0.7487, 0.754, 0.0876], ["Ge", 0.1316, 0.3917, 0.0488], ["Ge", 0.3816, 0.1188, 0.0397], ["Ge", 0.1326, 0.8904, 0.0419], ["Ge", 0.364, 0.6283, 0.0454], ["Ge", 0.6227, 0.3789, 0.035], ["Ge", 0.8636, 0.1312, 0.0409], ["Ge", 0.632, 0.8881, 0.0395], ["Ge", 0.8753, 0.6249, 0.0448], ["Ge", 0.9835, 0.2896, 0.0086], ["Ge", 0.2826, 0.9713, 0.9882], ["Ge", 0.0211, 0.7408, 0.0032], ["Ge", 0.2179, 0.5295, 0.9938], ["Ge", 0.5192, 0.2235, 0.9885], ["Ge", 0.7028, 0.0577, 0.9902], ["Ge", 0.4836, 0.7661, 0.0026], ["Ge", 0.781, 0.4874, 0.9907], ["O", 0.0619, 0.0215, 0.5835], ["Sc", 0.696, 0.1501, 0.6775], ["Sc", 0.6301, 0.3825, 0.726], ["Sc", 0.0769, 0.1736, 0.8432], ["N", 0.2591, 0.8133, 0.7844], ["O", 0.9702, 0.7403, 0.7309], ["N", 0.3971, 0.5754, 0.7678], ["O", 0.4466, 0.3729, 0.716], ["Sc", 0.6073, 0.6265, 0.9031], ["Sc", 0.3962, 0.5922, 0.5864], ["O", 0.2855, 0.4605, 0.564], ["N", 0.2189, 0.451, 0.6608], ["N", 0.4272, 0.6292, 0.8822], ["O", 0.2125, 0.6915, 0.4949], ["O", 0.9246, 0.9453, 0.8708], ["Sc", 0.1425, 0.4106, 0.7217], ["N", 0.8068, 0.9979, 0.5733], ["O", 0.0625, 0.0647, 0.4927], ["N", 0.1109, 0.6374, 0.9712], ["O", 0.0009, 0.0873, 0.7908], ["N", 0.7906, 0.2615, 0.5793], ["O", 0.7596, 0.0181, 0.9378], ["O", 0.2126, 0.6231, 0.7147], ["N", 0.6777, 0.2197, 0.8533], ["Zr", 0.3885, 0.5381, 0.7027], ["O", 0.3813, 0.9364, 0.6128], ["Sc", 0.6824, 0.4084, 0.8427], ["N", 0.134, 0.8516, 0.6487], ["O", 0.0358, 0.4857, 0.8953], ["Sc", 0.2498, 0.2178, 0.9405], ["N", 0.7902, 0.5503, 0.7533], ["N", 0.7484, 0.8027, 0.7904], ["Sc", 0.9225, 0.3806, 0.5454], ["O", 0.5767, 0.8106, 0.6009], ["Zr", 0.4059, 0.8815, 0.7547], ["O", 0.0191, 0.751, 0.5586], ["Sc", 0.95, 0.6059, 0.9282], ["N", 0.4432, 0.2518, 0.938], ["O", 0.8016, 0.508, 0.5639], ["O", 0.0459, 0.321, 0.8128], ["N", 0.792, 0.0397, 0.7446], ["Zr", 0.9155, 0.1302, 0.5987], ["O", 0.7705, 0.5755, 0.9426], ["N", 0.8741, 0.35, 0.4788], ["O", 0.5744, 0.5587, 0.7107], ["N", 0.6139, 0.0601, 0.6301], ["Sc", 0.3297, 0.6686, 0.824], ["Sc", 0.4238, 0.1171, 0.6168], ["O", 0.0674, 0.9985, 0.715], ["O", 0.0004, 0.308, 0.7216], ["O", 0.3978, 0.6477, 0.6485], ["Sc", 0.0713, 0.8064, 0.8586], ["O", 0.4747, 0.4302, 0.5009], ["O", 0.0892, 0.2416, 0.9693], ["O", 0.7749, 0.278, 0.7586], ["N", 0.5772, 0.425, 0.7892], ["Sc", 0.1598, 0.9736, 0.7816], ["Zr", 0.6761, 0.1369, 0.7822], ["Sc", 0.6593, 0.1223, 0.5654], ["O", 0.1274, 0.6544, 0.83], ["O", 0.5727, 0.1826, 0.7297], ["O", 0.1678, 0.2768, 0.8896], ["N", 0.5379, 0.0051, 0.5196], ["Sc", 0.3055, 0.9624, 0.8843], ["Zr", 0.234, 0.9901, 0.6841], ["O", 0.673, 0.3203, 0.665], ["Zr", 0.1121, 0.4717, 0.8361], ["Sc", 0.8387, 0.6349, 0.6992], ["Sc", 0.6985, 0.8839, 0.7343], ["Sc", 0.1723, 0.37, 0.6059], ["Sc", 0.9819, 0.8514, 0.6844], ["O", 0.7946, 0.5312, 0.6466], ["O", 0.5662, 0.9757, 0.7771], ["N", 0.7342, 0.74, 0.5086], ["Sc", 0.1695, 0.6457, 0.6537], ["O", 0.3368, 0.8508, 0.6952], ["O", 0.0332, 0.5007, 0.503], ["N", 0.3727, 0.8465, 0.971], ["N", 0.2468, 0.0426, 0.9388], ["O", 0.4927, 0.7633, 0.8046], ["N", 0.2794, 0.2335, 0.4994], ["Sc", 0.8319, 0.8509, 0.9117], ["O", 0.5179, 0.6723, 0.9586], ["O", 0.9222, 0.7085, 0.8767], ["O", 0.7955, 0.7503, 0.5906], ["N", 0.4222, 0.2844, 0.8454], ["O", 0.281, 0.2202, 0.5841], ["N", 0.2892, 0.4797, 0.8383], ["Sc", 0.9042, 0.4006, 0.772], ["Sc", 0.0082, 0.3254, 0.9191], ["Sc", 0.7999, 0.1064, 0.8818], ["O", 0.5797, 0.4488, 0.8949], ["O", 0.8788, 0.1202, 0.6621], ["O", 0.7952, 0.8296, 0.6788], ["Sc", 0.8285, 0.6353, 0.8139], ["O", 0.4746, 0.002, 0.8667], ["O", 0.4652, 0.7041, 0.5444], ["Zr", 0.3985, 0.4358, 0.8921], ["O", 0.2338, 0.6899, 0.5882], ["Zr", 0.3909, 0.395, 0.7915], ["N", 0.9001, 0.3891, 0.9723], ["O", 0.6695, 0.6046, 0.8378], ["Sc", 0.8648, 0.8445, 0.5406], ["O", 0.1863, 0.0237, 0.8435], ["O", 0.5501, 0.8183, 0.7107], ["O", 0.5645, 0.5168, 0.5898], ["O", 0.2625, 0.314, 0.7542], ["O", 0.0413, 0.2537, 0.5708], ["O", 0.8549, 0.4612, 0.831], ["O", 0.0603, 0.5142, 0.7698], ["O", 0.39, 0.8596, 0.4756], ["N", 0.3011, 0.4996, 0.9452], ["Zr", 0.3868, 0.3185, 0.5416], ["Zr", 0.5148, 0.1773, 0.8793], ["Sc", 0.7205, 0.9002, 0.6214], ["N", 0.306, 0.0346, 0.7462], ["Sc", 0.167, 0.1228, 0.5403], ["O", 0.0286, 0.8467, 0.8], ["Sc", 0.9473, 0.1385, 0.7283], ["O", 0.9897, 0.6602, 0.6566], ["O", 0.0428, 0.4952, 0.586], ["O", 0.7366, 0.013, 0.832], ["Sc", 0.1165, 0.696, 0.7644], ["Zr", 0.3325, 0.6855, 0.931], ["O", 0.674, 0.8011, 0.8897], ["N", 0.3221, 0.1396, 0.667], ["Zr", 0.7024, 0.4123, 0.6097], ["O", 0.93, 0.7833, 0.9586], ["Sc", 0.1349, 0.6032, 0.5409], ["Sc", 0.4659, 0.8129, 0.6542], ["Zr", 0.6181, 0.8668, 0.8317], ["Sc", 0.3813, 0.197, 0.7224], ["Zr", 0.4315, 0.8807, 0.5504], ["Sc", 0.6494, 0.6698, 0.5606], ["O", 0.9408, 0.2012, 0.8835], ["O", 0.5179, 0.2355, 0.5742], ["O", 0.2391, 0.7961, 0.8886], ["O", 0.2625, 0.9512, 0.5444], ["Sc", 0.9069, 0.6115, 0.6031], ["Zr", 0.1487, 0.8618, 0.5854], ["Sc", 0.883, 0.9461, 0.8018], ["Zr", 0.5827, 0.6046, 0.7745], ["O", 0.8956, 0.883, 0.4729]]}, "structure_after_r2scan": {"lattice_angstrom": [[11.361, 0.0, 0.0], [0.0, 11.361, 0.0], [0.0, 0.0, 31.46]], "sites_fractional": [["Ge", 0.9958, 0.9876, 0.4538], ["Ge", 0.2879, 0.2751, 0.449], ["Ge", 0.975, 0.4631, 0.4554], ["Ge", 0.275, 0.7597, 0.4555], ["Ge", 0.4913, 0.9798, 0.4677], ["Ge", 0.7773, 0.2719, 0.4425], ["Ge", 0.4447, 0.436, 0.4494], ["Ge", 0.7705, 0.7727, 0.459], ["Ge", 0.1263, 0.3694, 0.4069], ["Ge", 0.3832, 0.1142, 0.4089], ["Ge", 0.1331, 0.8713, 0.4099], ["Ge", 0.379, 0.6175, 0.4106], ["Ge", 0.6159, 0.3735, 0.4066], ["Ge", 0.8772, 0.1127, 0.406], ["Ge", 0.625, 0.877, 0.4108], ["Ge", 0.8765, 0.6243, 0.4107], ["Ge", 0.9995, 0.2486, 0.3621], ["Ge", 0.2512, 0.9982, 0.3631], ["Ge", 0.0027, 0.7485, 0.3638], ["Ge", 0.2482, 0.5023, 0.3625], ["Ge", 0.5003, 0.2421, 0.3612], ["Ge", 0.7446, 0.9968, 0.3617], ["Ge", 0.5013, 0.7472, 0.3645], ["Ge", 0.7502, 0.5022, 0.3637], ["Ge", 0.125, 0.125, 0.316], ["Ge", 0.375, 0.375, 0.316], ["Ge", 0.125, 0.625, 0.316], ["Ge", 0.375, 0.875, 0.316], ["Ge", 0.625, 0.125, 0.316], ["Ge", 0.875, 0.375, 0.316], ["Ge", 0.625, 0.625, 0.316], ["Ge", 0.875, 0.875, 0.316], ["Ge", 0.0, 0.0, 0.2708], ["Ge", 0.25, 0.25, 0.2708], ["Ge", 0.0, 0.5, 0.2708], ["Ge", 0.25, 0.75, 0.2708], ["Ge", 0.5, 0.0, 0.2708], ["Ge", 0.75, 0.25, 0.2708], ["Ge", 0.5, 0.5, 0.2708], ["Ge", 0.75, 0.75, 0.2708], ["Ge", 0.125, 0.375, 0.2257], ["Ge", 0.375, 0.125, 0.2257], ["Ge", 0.125, 0.875, 0.2257], ["Ge", 0.375, 0.625, 0.2257], ["Ge", 0.625, 0.375, 0.2257], ["Ge", 0.875, 0.125, 0.2257], ["Ge", 0.625, 0.875, 0.2257], ["Ge", 0.875, 0.625, 0.2257], ["Ge", 0.0, 0.25, 0.1806], ["Ge", 0.25, 0.0, 0.1806], ["Ge", 0.0, 0.75, 0.1806], ["Ge", 0.25, 0.5, 0.1806], ["Ge", 0.5, 0.25, 0.1806], ["Ge", 0.75, 0.0, 0.1806], ["Ge", 0.5, 0.75, 0.1806], ["Ge", 0.75, 0.5, 0.1806], ["Ge", 0.125, 0.125, 0.1354], ["Ge", 0.375, 0.375, 0.1354], ["Ge", 0.125, 0.625, 0.1354], ["Ge", 0.375, 0.875, 0.1354], ["Ge", 0.625, 0.125, 0.1354], ["Ge", 0.875, 0.375, 0.1354], ["Ge", 0.625, 0.625, 0.1354], ["Ge", 0.875, 0.875, 0.1354], ["Ge", 0.9943, 0.0053, 0.0877], ["Ge", 0.255, 0.2465, 0.0888], ["Ge", 0.9964, 0.5066, 0.0932], ["Ge", 0.244, 0.7563, 0.0907], ["Ge", 0.5006, 0.9999, 0.0891], ["Ge", 0.7427, 0.2569, 0.0877], ["Ge", 0.4982, 0.4991, 0.0875], ["Ge", 0.7481, 0.7541, 0.0883], ["Ge", 0.1292, 0.388, 0.0513], ["Ge", 0.3777, 0.1178, 0.0403], ["Ge", 0.1297, 0.8893, 0.0427], ["Ge", 0.3614, 0.6237, 0.0473], ["Ge", 0.6194, 0.3769, 0.0352], ["Ge", 0.8622, 0.13, 0.0411], ["Ge", 0.6282, 0.8848, 0.0402], ["Ge", 0.8748, 0.6254, 0.0457], ["Ge", 0.9809, 0.2906, 0.0104], ["Ge", 0.2786, 0.9704, 0.9901], ["Ge", 0.0227, 0.7363, 0.0046], ["Ge", 0.2163, 0.5208, 0.9967], ["Ge", 0.516, 0.2198, 0.9896], ["Ge", 0.6983, 0.0545, 0.9924], ["Ge", 0.4763, 0.7633, 0.0051], ["Ge", 0.7794, 0.4873, 0.9932], ["O", 0.0567, 0.0173, 0.5862], ["Sc", 0.6887, 0.1426, 0.6798], ["Sc", 0.6181, 0.3776, 0.7248], ["Sc", 0.0664, 0.164, 0.8457], ["N", 0.2482, 0.8057, 0.7867], ["O", 0.9575, 0.7313, 0.733], ["N", 0.3937, 0.5729, 0.7698], ["O", 0.4362, 0.3673, 0.7199], ["Sc", 0.5976, 0.6264, 0.9063], ["Sc", 0.387, 0.5893, 0.5896], ["O", 0.2811, 0.4562, 0.5671], ["N", 0.2177, 0.4471, 0.6634], ["N", 0.4147, 0.6252, 0.8857], ["O", 0.2076, 0.69, 0.4977], ["O", 0.9115, 0.9349, 0.8731], ["Sc", 0.1325, 0.4083, 0.7243], ["N", 0.8004, 0.9918, 0.577], ["O", 0.0519, 0.066, 0.4957], ["N", 0.1138, 0.6321, 0.9737], ["O", 0.9876, 0.0785, 0.7941], ["N", 0.7842, 0.254, 0.5802], ["O", 0.7536, 0.0095, 0.9407], ["O", 0.2022, 0.613, 0.7184], ["N", 0.6717, 0.2131, 0.8592], ["Zr", 0.3762, 0.5323, 0.7033], ["O", 0.372, 0.9295, 0.6147], ["Sc", 0.6695, 0.4046, 0.8475], ["N", 0.1231, 0.8439, 0.6523], ["O", 0.0307, 0.4802, 0.8969], ["Sc", 0.2458, 0.2166, 0.9427], ["N", 0.7756, 0.5455, 0.7564], ["N", 0.7336, 0.7924, 0.7929], ["Sc", 0.9183, 0.375, 0.5475], ["O", 0.5681, 0.8033, 0.6036], ["Zr", 0.3955, 0.874, 0.7577], ["O", 0.0133, 0.7476, 0.5614], ["Sc", 0.946, 0.5974, 0.9317], ["N", 0.4407, 0.2454, 0.9387], ["O", 0.7947, 0.4985, 0.5653], ["O", 0.03, 0.3144, 0.8173], ["N", 0.7823, 0.0284, 0.7457], ["Zr", 0.9098, 0.1253, 0.6012], ["O", 0.7653, 0.5774, 0.9458], ["N", 0.8715, 0.3524, 0.4758], ["O", 0.5648, 0.5488, 0.7113], ["N", 0.604, 0.0488, 0.6336], ["Sc", 0.3219, 0.6623, 0.8259], ["Sc", 0.4128, 0.1103, 0.6201], ["O", 0.0554, 0.9909, 0.7188], ["O", 0.9941, 0.3044, 0.7252], ["O", 0.3912, 0.6451, 0.6514], ["Sc", 0.0609, 0.7981, 0.8618], ["O", 0.4736, 0.423, 0.5039], ["O", 0.0877, 0.2427, 0.9712], ["O", 0.7754, 0.2637, 0.7586], ["N", 0.5847, 0.4258, 0.7892], ["Sc", 0.1475, 0.9648, 0.7843], ["Zr", 0.6702, 0.1282, 0.7825], ["Sc", 0.6517, 0.1143, 0.5711], ["O", 0.1229, 0.6462, 0.8336], ["O", 0.5646, 0.1788, 0.7316], ["O", 0.1653, 0.2699, 0.8905], ["N", 0.5315, 0.0046, 0.5226], ["Sc", 0.2952, 0.9546, 0.8864], ["Zr", 0.223, 0.985, 0.6881], ["O", 0.6631, 0.3119, 0.6653], ["Zr", 0.1063, 0.4639, 0.8382], ["Sc", 0.828, 0.6294, 0.6994], ["Sc", 0.6857, 0.8739, 0.737], ["Sc", 0.1669, 0.3672, 0.6084], ["Sc", 0.9699, 0.8491, 0.6883], ["O", 0.7826, 0.5238, 0.6478], ["O", 0.5572, 0.9701, 0.7782], ["N", 0.7243, 0.7418, 0.5107], ["Sc", 0.1576, 0.6446, 0.6572], ["O", 0.3306, 0.8485, 0.6975], ["O", 0.0287, 0.4962, 0.5059], ["N", 0.3635, 0.8414, 0.9743], ["N", 0.2449, 0.0414, 0.9404], ["O", 0.4801, 0.7611, 0.8086], ["N", 0.278, 0.2314, 0.5029], ["Sc", 0.8233, 0.8395, 0.9148], ["O", 0.508, 0.6682, 0.9614], ["O", 0.9106, 0.6982, 0.8792], ["O", 0.7873, 0.7434, 0.592], ["N", 0.4425, 0.2955, 0.8442], ["O", 0.2761, 0.2155, 0.5869], ["N", 0.2851, 0.471, 0.8402], ["Sc", 0.8953, 0.3912, 0.7761], ["Sc", 0.0048, 0.3197, 0.9204], ["Sc", 0.7965, 0.0942, 0.8844], ["O", 0.5746, 0.4495, 0.9008], ["O", 0.8702, 0.1156, 0.6644], ["O", 0.7831, 0.8174, 0.6812], ["Sc", 0.8156, 0.6294, 0.8209], ["O", 0.4669, 0.9959, 0.8676], ["O", 0.4545, 0.701, 0.5465], ["Zr", 0.3955, 0.4351, 0.895], ["O", 0.2247, 0.6847, 0.592], ["Zr", 0.3844, 0.3949, 0.7917], ["N", 0.9003, 0.3923, 0.974], ["O", 0.6552, 0.6002, 0.8413], ["Sc", 0.8594, 0.8415, 0.544], ["O", 0.1738, 0.0134, 0.8466], ["O", 0.5387, 0.7938, 0.7171], ["O", 0.5554, 0.5132, 0.5909], ["O", 0.252, 0.3133, 0.7585], ["O", 0.035, 0.2493, 0.5732], ["O", 0.8395, 0.4546, 0.8345], ["O", 0.0478, 0.5074, 0.7736], ["O", 0.3861, 0.8589, 0.4778], ["N", 0.2961, 0.4887, 0.9479], ["Zr", 0.385, 0.3161, 0.5463], ["Zr", 0.5103, 0.1698, 0.881], ["Sc", 0.713, 0.8903, 0.6242], ["N", 0.2945, 0.0291, 0.7502], ["Sc", 0.1621, 0.1187, 0.5434], ["O", 0.0177, 0.835, 0.803], ["Sc", 0.9341, 0.1355, 0.7321], ["O", 0.9792, 0.6485, 0.6592], ["O", 0.035, 0.4894, 0.5877], ["O", 0.7268, 0.008, 0.8331], ["Sc", 0.1024, 0.6877, 0.7677], ["Zr", 0.3197, 0.6807, 0.9349], ["O", 0.6635, 0.7992, 0.8921], ["N", 0.3133, 0.1325, 0.6709], ["Zr", 0.6913, 0.4034, 0.61], ["O", 0.9337, 0.7767, 0.9594], ["Sc", 0.1274, 0.6034, 0.5441], ["Sc", 0.4596, 0.8072, 0.658], ["Zr", 0.6041, 0.866, 0.8349], ["Sc", 0.3717, 0.1893, 0.7263], ["Zr", 0.4232, 0.8762, 0.553], ["Sc", 0.6384, 0.6663, 0.5627], ["O", 0.9374, 0.1882, 0.8885], ["O", 0.5152, 0.2351, 0.5797], ["O", 0.2242, 0.7925, 0.894], ["O", 0.2554, 0.9476, 0.5463], ["Sc", 0.8972, 0.6029, 0.605], ["Zr", 0.1425, 0.8586, 0.589], ["Sc", 0.8716, 0.9348, 0.8037], ["Zr", 0.5784, 0.6104, 0.774], ["O", 0.8902, 0.881, 0.4755]]}, "definitions": "The barrier for holes is the channel's valence edge less the insulator's, and that for electrons is the insulator's conduction edge less the channel's. By our own rule, the glass's valence edge passes over one filled level for every 20 anions, which in oxides usually puts it 0.2 to 0.7 eV under the highest, and with nitrogen can put it further. Its conduction edge passes over up to as many empty levels that are spread over fewer than ten atoms.", "run_times": ["r²SCAN and HSE06 on the channel's crystal in our DFT code (8 atoms): 44 s on 16 vCPUs (Intel Xeon).", "melt, quench and vibrations of the glass with PET-MAD, 6 runs (107 atoms): 823 to 3,523 s each on 4 vCPUs (AMD EPYC, Intel Xeon).", "r²SCAN relaxation of the glass in our DFT code, 6 runs (107 atoms): 228 to 383 s each on 16 vCPUs (AMD EPYC, Intel Xeon).", "levels of the glass in our DFT code, once with HSE06 and twice with dielectric-dependent PBE0, 6 runs (107 atoms): 353 to 442 s each on 16 vCPUs (AMD EPYC, Intel Xeon).", "melt and quench of the insulator on the channel with PET-MAD, 10 runs (231 atoms): 633 to 2,137 s each on 16 vCPUs (AMD EPYC, Intel Xeon).", "r²SCAN relaxation of the stack in our DFT code, 10 runs (231 atoms): 334 to 1,111 s each on 16 vCPUs (AMD EPYC, Intel Xeon)."]}